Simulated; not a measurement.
{"formula": "VCr2", "space_group": "Cmcm", "property": "Bader charges", "method": {"name": "r²SCAN, with Bader's analysis of the density", "program": "our DFT code", "known_error": "In our tests on over 100 crystals, our DFT code's and VASP's mean charges of an element differed by 0.01 e in the median, and by about 0.3 e at most, in perchlorates, where our DFT code's match a calculation with all the electrons."}, "notes": ["Sites are numbered by element in the order of the structure's list, and are given only where an element's atoms differ by 0.05 e or more.", "A Bader charge is not an oxidation state: in a salt it's usually smaller, and in an alloy it also counts how the atoms share the space.", "Our own script averages the atoms' charges, and gives any maximum of the density on a bond between two like atoms of a non-metal or metalloid to those atoms.", "Electrons between the atoms, as in an electride, count as an atom's unless the density has a maximum there.", "The remaining notes are on the crystal's structure and ground state.", "r²SCAN puts the magnetic metals Cr, Fe and Co too low in energy beside many of their compounds, so one that has been made can seem unstable, most of all where that element is among its competing phases.", "r²SCAN can give a metal moments that are too large, or that the real one lacks, and can choose the wrong order."], "values": {"mean_charges_e": {"V": 0.46, "Cr": -0.23}, "charges_of_unlike_sites_e": {"Cr1": -0.33, "Cr2": -0.14}, "mean_basin_volumes_Å3": {"V": 11.6, "Cr": 13.4}}, "structure": {"cell": {"a": 2.95, "b": 12.589, "c": 4.137}, "sites": [["V", "4c", 0, 0.0807, 0.25], ["Cr", "4c", 0, 0.4151, 0.25], ["Cr", "4c", 0, 0.7518, 0.25]], "relaxed_in": "r²SCAN", "starting_structure": "a calculated one from the Alexandria database"}, "ground_state": {"method": "r²SCAN", "program": "our DFT code", "energy_above_hull_meV_per_atom": 27, "magnetic_order": "antiferromagnetic"}, "run_times": {"this_property": ["Our DFT code, r²SCAN single point with Bader charges (12 atoms, 576 k-points, spin-polarised): 39 s on 16 vCPUs (AMD EPYC)."]}}